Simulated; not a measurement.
{"formula": "Ba2Zn7F18", "space_group": "P-1", "property": "dielectric response", "method": {"name": "r²SCAN perturbation theory, at 0 K", "program": "dft", "known_error": "In our tests against measurements, in r²SCAN, electronic permittivities of main-group and closed-shell compounds were typically 4% too high (65 crystals), and static ones under 20 were 4% off (85, mostly measured at room temperature)."}, "notes": ["The indices and the reflectance, at normal incidence, hold well below the gap and above the vibrations, and the polarisability is by Clausius and Mossotti's relation. A single permittivity is a mean over directions, and the single index and the reflectance follow from the mean electronic permittivity. The principal indices are listed lowest first, and the birefringence is their spread.", "Tensors have x along a and y in the plane of a and b, and a Born tensor is that of the atom at its site's listed position, with a row for each direction of the field. An element's sites are numbered in the structure's order.", "The listed frequencies are harmonic, at Γ and transverse, with each degenerate set given once. Stability away from Γ wasn't calculated.", "The remaining notes are on the crystal's structure and ground state.", "The gap of a halide in r²SCAN is typically 25 to 35% too narrow, by our tests."], "structure": {"cell": {"a": 7.015, "b": 7.298, "c": 7.484, "alpha": 94.25, "beta": 92.98, "gamma": 116.28}, "sites": [["Ba", "2i", 0.3152, 0.689, 0.1316], ["Zn", "1a", 0, 0, 0], ["Zn", "2i", 0.1792, 0.3804, 0.6941], ["Zn", "2i", 0.1913, 0.8717, 0.6794], ["Zn", "2i", 0.391, 0.2693, 0.3773], ["F", "2i", 0.0803, 0.283, 0.9299], ["F", "2i", 0.0925, 0.126, 0.263], ["F", "2i", 0.101, 0.6048, 0.7832], ["F", "2i", 0.1107, 0.7736, 0.4244], ["F", "2i", 0.2835, 0.0093, 0.9442], ["F", "2i", 0.2994, 0.1769, 0.6227], ["F", "2i", 0.3194, 0.5119, 0.4726], ["F", "2i", 0.4797, 0.561, 0.8233], ["F", "2i", 0.4982, 0.9264, 0.6838]], "relaxed_in": "r²SCAN", "starting_structure": "a measured one from the Crystallography Open Database"}, "values": {"static_permittivity": 9.54, "electronic_permittivity": 2.44, "ionic_permittivity": 7.11, "refractive_index": 1.56, "principal_refractive_indices": [1.553, 1.562, 1.569], "birefringence": 0.016, "reflectance_below_the_gap": 0.048, "electronic_polarisability_Å3_per_formula_unit": 26.4, "static_permittivity_tensor": [[9.01, -0.2, -0.08], [-0.2, 10.2, -0.79], [-0.08, -0.79, 9.41]], "electronic_permittivity_tensor": [[2.45, 0.01, -0.02], [0.01, 2.43, 0.01], [-0.02, 0.01, 2.44]], "born_charges_e": [{"site": "Ba", "mean": 2.68, "tensor": [[2.7, 0.01, 0.04], [0.03, 2.65, 0.07], [0.06, 0.06, 2.7]]}, {"site": "Zn1", "mean": 2.28, "tensor": [[2.22, -0.1, -0.09], [-0.14, 2.32, 0.06], [-0.18, -0.11, 2.3]]}, {"site": "Zn2", "mean": 2.21, "tensor": [[2.31, 0.08, -0.14], [0.03, 2.14, 0.02], [-0.09, 0.06, 2.18]]}, {"site": "Zn3", "mean": 2.28, "tensor": [[2.26, -0.03, 0.02], [-0.01, 2.3, -0.03], [-0.01, -0.04, 2.28]]}, {"site": "Zn4", "mean": 2.24, "tensor": [[2.25, 0.03, -0.08], [0.06, 2.27, 0], [-0.07, 0.08, 2.2]]}, {"site": "F1", "mean": -1.19, "tensor": [[-0.99, 0.02, 0.05], [0.03, -1.39, 0.2], [0.06, 0.22, -1.18]]}, {"site": "F2", "mean": -1.17, "tensor": [[-1.42, -0.19, -0.12], [-0.18, -0.88, -0.22], [-0.12, -0.22, -1.22]]}, {"site": "F3", "mean": -1.19, "tensor": [[-1.07, 0.14, 0.02], [0.13, -1.43, 0.08], [0.03, 0.05, -1.06]]}, {"site": "F4", "mean": -1.12, "tensor": [[-1.09, -0.16, -0.09], [-0.15, -0.86, -0.23], [-0.09, -0.23, -1.42]]}, {"site": "F5", "mean": -1.2, "tensor": [[-1.32, -0.07, 0.08], [-0.08, -1.08, 0], [0.07, 0.04, -1.19]]}, {"site": "F6", "mean": -1.19, "tensor": [[-1.05, 0.14, 0.06], [0.18, -1.38, 0.17], [0.06, 0.16, -1.15]]}, {"site": "F7", "mean": -1.16, "tensor": [[-1.03, -0.04, 0.07], [-0.05, -1.2, 0.04], [0.08, 0.01, -1.26]]}, {"site": "F8", "mean": -1.17, "tensor": [[-1.21, -0.05, 0.03], [-0.06, -1.11, 0.08], [0.03, 0.08, -1.19]]}, {"site": "F9", "mean": -1.16, "tensor": [[-1.45, 0.16, 0.1], [0.17, -1.21, -0.21], [0.1, -0.2, -0.84]]}], "infrared_active_frequencies_cm-1": [77, 86, 93, 104, 114, 120, 136, 139, 145, 154, 156, 160, 169, 181, 185, 192, 201, 212, 223, 232, 241, 252, 269, 279, 294, 296, 302, 318, 326, 340, 348, 362, 375, 393, 413, 427, 450, 483, 501], "permittivity_that_each_adds": [0.93, 0.41, 0.56, 0.27, 0.34, 0.22, 0.17, 0.29, 0.19, 0.4, 0.27, 0.0, 0.06, 0.35, 0.04, 0.06, 0.16, 0.17, 0.01, 0.3, 0.09, 0.17, 0.21, 0.19, 0.37, 0.14, 0.1, 0.04, 0.05, 0.14, 0.03, 0.04, 0.03, 0.15, 0.03, 0.05, 0.01, 0.01, 0.04], "other_optical_frequencies_cm-1": [70, 70, 88, 92, 100, 103, 117, 125, 138, 143, 146, 155, 168, 173, 182, 184, 200, 212, 221, 232, 239, 245, 255, 270, 287, 298, 310, 317, 324, 335, 346, 360, 382, 384, 404, 418, 465, 473, 516], "highest_polar_longitudinal_frequency_cm-1": 525}, "ground_state": {"method": "r²SCAN", "program": "dft", "energy_above_hull_meV_per_atom": 0, "magnetic_order": "none"}, "notes_on_the_results": {"notes": ["Of the 7.11 that the ions add to the mean permittivity, 0.93 comes from the vibration at 77 cm⁻¹ (kinetic energy 63% Ba, 23% Zn and 14% F). The polar vibrations' mean frequency, weighted by what each adds and taken over inverse squares, is 125 cm⁻¹.", "The lowest optical vibration's kinetic energy is 89% Ba, and the highest one's 95% F.", "The structure's symmetry forbids piezoelectricity."]}, "run_times": {"this_property": ["r²SCAN DFPT Γ-point phonons, permittivity and Born charges with their ground state (27 atoms, 36 k-points, further k-points of its own for the field's response): 69 s on 16 vCPUs (AMD EPYC)."]}}